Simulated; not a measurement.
{"formula": "BaV13O18", "space_group": "P1", "property": "relaxed structure and formation energy", "method": {"name": "r²SCAN+U (U = 1 eV on V)", "program": "dft", "known_error": "On oxides and halides with a U in our tests, it missed measured formation enthalpies by 0.03 eV per atom and volumes by 1% on average. Its competing phases and elements may have used any of our builds. Put on one zero, their energies agreed within 0.13 meV per atom in nine of ten, but about one magnetic run in fifty ended in another state."}, "notes": ["The hull is built from a list of measured and predicted phases of these elements, in the same method. Most of those were relaxed by a learned potential and then loosely by DFT, which in a few left the potential's cell as it was.", "The energies of the metals with a U, and of O₂, F₂ and Cl₂, each have a shift that is fitted to measured formation enthalpies.", "A label such as V1 counts that element's sites, in the structure's order.", "The formation energy is relative to bcc Ba, V's fitted energy and O₂'s fitted energy.", "In our tests on oxides, the gap in r²SCAN with a U missed measured ones by 0.5 eV on average, and was about as often too wide as too narrow.", "r²SCAN+U can choose the wrong magnetic order, or give one to a crystal that really has none.", "With a U, an order of the d orbitals can distort a crystal far more than it really does."], "caution": "Some of these results are doubtful; see the notes after them.", "values": {"formation_energy_eV_per_atom": -2.476, "energy_above_hull_meV_per_atom": 2, "band_gap_eV": 0.62, "gap_is_direct": false, "least_direct_gap_eV": 0.7, "density_g_per_cm3": 5.22, "volume_Å3_per_atom": 10.81, "magnetic_order": "ferrimagnetic", "kind_of_order_is_decided_in_this_method": false, "net_moment_μB_per_formula_unit": 3.0, "dimensions_of_bonding": 3, "is_polar": true, "nearest_neighbours_Å": {"V–O": 1.96, "Ba–O": 2.93}, "neighbours": {"Ba": "12 O at 2.93 to 3.12 Å [BaO₁₂ cuboctahedron]", "V1, V2, V4, V7, V9 and V13": "6 O at 1.98 to 2.15 Å [VO₆ octahedron, angles 81 to 98°]", "V3, V5, V10 and V11": "6 O at 1.96 to 2.14 Å [VO₆ octahedron, angles 82 to 98°]", "V6 and V8": "6 O at 2.02 to 2.14 Å and 1 V at 2.75 Å [VO₆ octahedron, angles 84 to 100°]", "V12": "6 O at 2.06 to 2.17 Å [VO₆ octahedron, angles 85 to 97°]", "O1, O7, O8, O11, O12 and O18": "5 V at 2.01 to 2.17 Å", "O2, O3, O4, O9, O10, O13, O15, O16 and O17": "4 V at 1.96 to 2.11 Å and 1 Ba at 2.93 to 3.12 Å", "O5, O6 and O14": "4 V at 2.00 to 2.08 Å and 1 Ba at 2.94 to 3.07 Å"}, "shortest_distances_of_other_pairs_Å": {"Ba–V": 3.49}, "lowest_mixture_of_other_formulas": [{"formula": "BaV10O15", "space_group": "Cmce", "share_of_atoms": 0.812, "formation_energy_eV_per_atom": -2.559, "structure_is_from": "the Materials Project"}, {"formula": "VO", "space_group": "Pmmn", "share_of_atoms": 0.188, "formation_energy_eV_per_atom": -2.125, "structure_is_from": "the Materials Project"}], "energy_above_that_mixture_meV_per_atom": 2}, "measured": ["Measured at an unlisted temperature, in space group R-3: a = 12.629 Å and c = 7.012 Å (Materials Research Bulletin 38, 141, 2003; COD 1532603). The relaxed volume is 7.1% larger. The relaxed crystal is less symmetric than the measured one: its cell's shape differs by strains of up to 0.8%, and its atoms are displaced by up to 0.21 Å.", "Measured on BaV13O18 (R-3): volume 10.09 Å³/atom (diffraction)."], "structure": {"cell": {"a": 7.206, "b": 7.786, "c": 7.819, "alpha": 110.62, "beta": 108, "gamma": 107.72}, "sites": [["Ba", "1a", 0, 0, 0], ["V", "1a", 0.0746, 0.5135, 0.1892], ["V", "1a", 0.1265, 0.1902, 0.678], ["V", "1a", 0.2408, 0.5767, 0.6336], ["V", "1a", 0.3344, 0.9506, 0.5731], ["V", "1a", 0.4005, 0.631, 0.0529], ["V", "1a", 0.4381, 0.3217, 0.5113], ["V", "1a", 0.4989, 0.0068, 0.9941], ["V", "1a", 0.5611, 0.6787, 0.4844], ["V", "1a", 0.6002, 0.3536, 0.9406], ["V", "1a", 0.6676, 0.0577, 0.4292], ["V", "1a", 0.767, 0.4247, 0.3628], ["V", "1a", 0.8735, 0.802, 0.3085], ["V", "1a", 0.9229, 0.4865, 0.8047], ["O", "1a", 0.051, 0.6692, 0.4514], ["O", "1a", 0.1141, 0.3775, 0.9379], ["O", "1a", 0.1628, 0.0626, 0.4215], ["O", "1a", 0.226, 0.7314, 0.8949], ["O", "1a", 0.2608, 0.4354, 0.375], ["O", "1a", 0.3097, 0.0968, 0.835], ["O", "1a", 0.3834, 0.7845, 0.3258], ["O", "1a", 0.4087, 0.4562, 0.7836], ["O", "1a", 0.4994, 0.8294, 0.7223], ["O", "1a", 0.503, 0.1729, 0.2738], ["O", "1a", 0.5882, 0.5374, 0.2093], ["O", "1a", 0.6197, 0.2158, 0.6671], ["O", "1a", 0.6652, 0.8996, 0.1633], ["O", "1a", 0.7423, 0.5656, 0.6186], ["O", "1a", 0.7855, 0.2624, 0.1064], ["O", "1a", 0.827, 0.9378, 0.566], ["O", "1a", 0.8821, 0.6208, 0.0478], ["O", "1a", 0.9563, 0.3324, 0.5471]], "relaxed_in": "r²SCAN+U (U = 1 eV on V)", "before_relaxation": {"source": "a measured one from the Crystallography Open Database", "space_group": "R-3", "cell": {"a": 12.629, "c": 7.012}, "sites": [["Ba", "3a", 0, 0, 0], ["V", "3b", 0, 0, 0.5], ["V", "18f", 0.0502, 0.4378, 0.5039], ["V", "18f", 0.069, 0.5591, 0.1775], ["O", "18f", 0.0146, 0.1386, 0.665], ["O", "18f", 0.0394, 0.4155, 0.0127], ["O", "18f", 0.0792, 0.5737, 0.6713]]}}, "notes_on_the_results": {"notes": ["DFT reaches this structure both by itself and after a learned potential has taken the relaxation's first steps. No distortion of lower symmetry was looked for, except any that an order of spins or orbitals brings, so the crystal may be unstable against one.", "Its volume ends 7% larger than in the measured structure from which it began, which is beyond the usual error.", "The crystal's relaxation began in space group R-3 with 32 atoms in the primitive cell, and didn't keep that symmetry.", "Through its 12 O, Ba shares faces with 8 V, and corners with 24 V. Through its 6 O, each V shares faces with 0 to 2 Ba, edges with 6 to 9 V, and corners with 0 to 3 Ba and 3 to 6 V (V–O–V 168 to 179°).", "Another structure of this formula, one from the Materials Project in space group P-1, lies 4 meV per atom below the crystal, which counts as a tie, and has nearly the same volume.", "The magnetic order is undecided, since the runs disagree on how the lowest states rank.", "Occupations of the d shells' natural orbitals, out of 1 for each spin, with U = 1 eV on V: V7, majority 0.98, 0.97, 0.51, 0.21, 0.19 and minority 0.18, 0.17, 0.09, 0.08, 0.07; V1, majority 0.96, 0.93, 0.61, 0.22, 0.18 and minority 0.19, 0.16, 0.08 × 2, 0.07; V13, majority 0.97, 0.95, 0.50, 0.23, 0.19 and minority 0.20, 0.17, 0.10, 0.09, 0.07; V12, majority 0.97, 0.89, 0.79, 0.19, 0.18 and minority 0.16, 0.15, 0.08, 0.07 × 2. Other sites are left out.", "The electrons with a U may settle in several states, and this is the lowest that a search found in this cell. The orbitals with a U have less symmetry than the starting structure, and the atoms were free to follow.", "The band gap runs from the top of the valence bands at the zone-boundary point k = (−0.5, 0.5, 0.5) in the majority spin to the bottom of the conduction bands at the zone-boundary point k = (0, 0.5, 0) in the other. The least direct gap within one spin lies at Γ. Here k is in the reciprocal axes of the conventional cell."]}, "run_times": {"relaxation_and_ground_state": ["The learned potential PET-OMat, first guess at the structure, which DFT may not use (32 atoms): 13 s on 4 vCPUs (AMD EPYC).", "r²SCAN+U single point, 8 runs (32 atoms): from 12 s (4×4×4 k-mesh, light settings) to 83 s (32 k-points, spin-polarised) on 4 vCPUs (AMD EPYC), summing to 6.6 min.", "r²SCAN+U single point, 92 runs (spin-polarised): from 12 s (32 atoms, 4×4×4 k-mesh, light settings) to 4.4 min (32 atoms, 5×5×5 k-mesh) on 16 vCPUs, summing to 2.0 h.", "r²SCAN+U search for the lowest filling of the orbitals, 4 runs (32 atoms, spin-polarised, light settings): from 48 s (8 k-points) to 20 min (2×2×2 k-mesh) on 4 vCPUs (AMD EPYC), summing to 40 min.", "r²SCAN+U relaxation, 13 runs (spin-polarised): from 31 s (32 atoms, 4×4×4 k-mesh, 7 steps) to 16 min (32 atoms, 4×4×4 k-mesh, 15 steps) on 16 vCPUs, summing to 62 min.", "r²SCAN+U single point (32 atoms, 32 k-points, spin-polarised): 74 s on 4 vCPUs (AMD EPYC).", "r²SCAN+U single point, 2 runs (32 atoms, 4×4×4 k-mesh, spin-polarised, light settings): 38 s to 2.2 min each on 16 vCPUs (AMD EPYC).", "r²SCAN+U single point with band energies, 2 runs (32 atoms, 5×5×5 k-mesh, spin-polarised): 2.0 min (bands at 52 k-points) and 2.9 min (bands at 204 k-points) on 16 vCPUs (AMD EPYC).", "Together these used 53 vCPU-hours."]}}